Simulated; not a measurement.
{"formula": "Pd9AlSn2", "space_group": "P4/mmm", "property": "relaxed structure and formation energy", "method": {"name": "r²SCAN", "program": "dft", "known_error": "On alloys and other crystals with few anions or none in our tests, it missed measured formation enthalpies by 0.05 eV per atom and volumes by 1.5% on average. Its competing phases and elements may have used any of our builds. Put on one zero, their energies agreed within 0.13 meV per atom in nine of ten, but about one magnetic run in fifty ended in another state."}, "notes": ["A learned potential took the relaxation's first steps, and DFT finished it. No distortion of lower symmetry was looked for, except any that an order of spins or orbitals brings, so the crystal may be unstable against one.", "The values with spin–orbit coupling rest on a further run, with no atom moved. All the others leave it out.", "The hull is built from a list of measured and predicted phases of these elements, in the same method. Most of those were relaxed by a learned potential and then loosely by DFT, which in a few left the potential's cell as it was.", "In our tests the cohesive energies of 22 transition metals missed by 0.4 eV per atom on average, and a compound carries its elements' errors in proportion.", "The states at the Fermi level are averaged over about 0.1 eV.", "A label such as Pd1 counts that element's sites, in the structure's order.", "The formation energy is relative to fcc Pd (ferromagnetic in r²SCAN, unlike the real metal; the moments lower that metal by about 10 meV per Pd atom), fcc Al and grey Sn.", "Our list of phases has no other structure of this formula, so none was compared.", "r²SCAN puts grey tin, the reference for Sn, about 0.1 eV per atom too far below white tin, the metal (against the real difference in Mehl et al., arXiv:2010.07168). So a metal's formation energy can be about 0.1 eV too high for each Sn atom, as our fit to measured intermetallics also finds, with a wide scatter. That changes its energy above the hull only where elemental Sn is a competing phase."], "structure": {"cell": {"a": 3.967, "c": 11.836}, "sites": [["Pd", "1a", 0, 0, 0], ["Pd", "2e", 0, 0.5, 0.5], ["Pd", "2g", 0, 0, 0.3299], ["Pd", "4i", 0, 0.5, 0.158], ["Al", "1c", 0.5, 0.5, 0], ["Sn", "2h", 0.5, 0.5, 0.3282]], "relaxed_in": "r²SCAN", "before_relaxation": {"source": "a calculated one from the Alexandria database", "space_group": "P4/mmm", "cell": {"a": 4.003, "c": 11.96}, "sites": [["Pd", "1a", 0, 0, 0], ["Pd", "2e", 0, 0.5, 0.5], ["Pd", "2g", 0, 0, 0.3302], ["Pd", "4i", 0, 0.5, 0.1579], ["Al", "1c", 0.5, 0.5, 0], ["Sn", "2h", 0.5, 0.5, 0.3279]]}}, "values": {"formation_energy_eV_per_atom": -0.527, "energy_above_hull_meV_per_atom": 23, "cohesive_energy_eV_per_atom": 4.45, "band_gap_eV": 0.0, "states_at_fermi_level_per_eV_per_atom": 0.61, "unenhanced_sommerfeld_coefficient_mJ_per_K2_per_mol_of_atoms": 1.44, "density_g_per_cm3": 10.89, "volume_Å3_per_atom": 15.52, "magnetic_order": "none", "formation_energy_with_spin_orbit_eV_per_atom": -0.523, "band_gap_with_spin_orbit_eV": 0.0, "states_at_fermi_level_with_spin_orbit_per_eV_per_atom": 0.6, "dimensions_of_bonding": 3, "is_polar": false, "nearest_neighbours_Å": {"Pd–Al": 2.73, "Pd–Pd": 2.73, "Pd–Sn": 2.81}, "neighbours": {"Pd1": "8 Pd at 2.73 Å and 4 Al at 2.81 Å [cuboctahedron]", "Pd2": "8 Pd (4 at 2.81 and 4 at 2.83 Å) and 4 Sn at 2.84 Å [cuboctahedron]", "Pd3": "4 Sn at 2.81 Å and 8 Pd (4 at 2.83 and 4 at 2.84 Å) [cuboctahedron]", "Pd4": "8 Pd (2 at 2.73, 4 at 2.81 and 2 at 2.84 Å), 2 Al at 2.73 Å and 2 Sn at 2.83 Å [cuboctahedron]", "Al": "12 Pd (8 at 2.73 and 4 at 2.81 Å) [cuboctahedron]", "Sn": "12 Pd (4 at 2.81, 4 at 2.83 and 4 at 2.84 Å) [cuboctahedron]"}, "shortest_distances_of_other_pairs_Å": {"Al–Sn": 3.89, "Al–Al": 3.97, "Sn–Sn": 3.97}, "lowest_mixture_of_other_formulas": [{"formula": "Pd3Sn", "space_group": "Pm-3m", "share_of_atoms": 0.667, "formation_energy_eV_per_atom": -0.5, "structure_is_from": "the Materials Project"}, {"formula": "Pd13Al5", "space_group": "C2/m", "share_of_atoms": 0.25, "formation_energy_eV_per_atom": -0.714, "structure_is_by_analogy": true}, {"formula": "Pd5Al", "space_group": "Pnma", "share_of_atoms": 0.083, "formation_energy_eV_per_atom": -0.463, "structure_is_from": "the Materials Project"}], "energy_above_that_mixture_meV_per_atom": 23}, "notes_on_the_results": {"notes": ["The relaxed crystal is itself among the listed phases, one from Alexandria.", "No lower state came from starting with parallel spins."]}, "run_times": {"relaxation_and_ground_state": ["The learned potential PET-MAD, first guess at the structure, which DFT may not use (12 atoms): 17 s on 4 vCPUs (AMD EPYC).", "r²SCAN single point, 5 runs (12 atoms): from 12 s (50 k-points, spin-polarised) to 26 s (486 k-points) on 4 vCPUs (AMD EPYC), summing to 97 s.", "r²SCAN relaxation (12 atoms, 196 k-points, 5 steps): 8 s on 16 vCPUs (AMD EPYC).", "r²SCAN single point with band energies (12 atoms, 256 k-points, bands at 126 k-points): 12 s on 16 vCPUs (AMD EPYC).", "r²SCAN single point with density of states (12 atoms, 150 k-points, 1,200-point k-mesh for the density of states): 11 s on 16 vCPUs (AMD EPYC).", "r²SCAN+SOC single point with density of states (12 atoms, 150 k-points, 1,200-point k-mesh for the density of states): 38 s on 16 vCPUs (AMD EPYC).", "Together these used 26 vCPU-minutes."]}}